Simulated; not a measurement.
{"material": "amorphous SiO₂/largely crystalline HfO₂ with an oxide layer of 75% La and 25% Sn", "family": "dipole layers between amorphous silica and largely crystalline hafnia", "design": {"dopant": "Sn", "codopant": "La", "share": 75}, "added_cations_1e14_per_cm2": {"La": 5.44, "Sn": 1.81}, "method": "Learned potentials made this structure. NEP89 quenched the two films, and PET-MAD relaxed them, and then, with every mass set to 25 u, melted the middle of the stack at 5000 K, held it at 3200 K for 4.5 ps, cooled it to 1400 K in 9 ps and then to 100 K, and relaxed it. r²SCAN at 500 eV (PAW, Γ point, dipole correction) then relaxed it for up to 12 steps, towards 0.12 eV/Å. Atoms tagged 0 stayed where the potentials put them, and those tagged 2 moved as one body. The undoped stacks' and crystalline oxides' values were calculated beforehand in the DFT code, with the same PAW files. A threshold shift is the vacuum step of a blank, which is the same stack with a layer of HfO₂, less this stack's.", "check_against_measurements": "This method missed its check: for six elements, differences between mean shifts were 0.32 V off, where 0.25 was allowed and predicting no change gives 0.44. That supports a large change's direction, and not its size. The other quantities are unchecked. No measured shift was compared for Sn.", "limits": "There is no silicon channel, gate metal or fixed charge, and the layer was put at the interface by hand. The potentials have no explicit long-range electrostatics. PET-MAD's energies favour large dipoles more than r²SCAN's do, so it probably exaggerates differences between layers. The slab's free faces can set its gap. The melt's height is fixed by an assumed volume for each oxide, which the added thickness mostly repeats.", "note": "This is one small glass. Its step scatters from glass to glass by 0.6 to 1.2 V, depending on the layer, so only the mean of many is a prediction. A state's shares are as the DFT code divides it among the atoms, and another division would give other shares.", "zero_of_the_shifts": "The blank only adds HfO₂ to HfO₂, which should shift nothing, yet its vacuum step lies 0.26 ± 0.05 V from that of the stack with no layer, for an unknown cause. So the zero of these shifts is unsure by about that much, and those from the blank were mostly more negative than the measured ones.", "threshold_shift_of_all_cells_V": {"mean": -0.511, "standard_error": 0.065, "cells": 123, "mean_from_the_stack_with_no_layer": -0.237}, "r2SCAN": {"vacuum_step_hafnia_less_silica_eV": -2.472, "slab_gap_eV": 3.739, "highest_filled_state_shares": {"O": 0.93, "Si": 0.01, "Hf": 0.01, "Sn": 0.0, "La": 0.04}, "lowest_empty_state_shares": {"O": 0.42, "Si": 0.01, "Hf": 0.36, "Sn": 0.08, "La": 0.13}, "threshold_shift_V": 1.196, "largest_force_left_eV_per_angstrom": 0.119, "dopants": {"La": {"effective_coordination_number": 4.07, "oxygen_bond_angstrom": 2.36, "share_of_its_oxygens_on_Si": 0.45, "share_of_its_oxygens_on_Hf": 0.55}, "Sn": {"effective_coordination_number": 5.53, "oxygen_bond_angstrom": 2.069, "share_of_its_oxygens_on_Si": 0.33, "share_of_its_oxygens_on_Hf": 0.58}}, "Si_O_Si_bridges": 39, "oxygens_on_one_Si": 18, "O_O_bonds": 0}, "structure_from_the_learned_potentials": {"cell_angstrom": [10.5, 10.5, 30.0], "elements": "O O O O O O Si O Si Si Si O O O O O Si Si Si O O O O O O Si Si Si O O O Si O O O O Si O O O O Si O O O O Si Si O O Si Si O O Si O O O O O Si Si Si Si O O O Si O O O Si O O Hf O O Hf Hf Hf O O O Hf O O O O Hf O O O Hf O O Hf O O O O Hf O Hf O O Hf O O O O O O Hf Hf Hf O Hf Hf O O O Hf Hf O Hf O O O Hf O Hf O O O O O O O O Hf Hf O O Hf Sn La Sn O La O La O O O La O O O La O O O O O La", "tags": "010001100100101110101101100111011110100001101111011100001100000110101010222211121121122122122121222111221222211122111111122211121211212121222211111111111111111111111", "positions_angstrom": [[2.609, 7.785, 8.469], [6.968, 7.332, 15.052], [5.663, 5.964, 8.686], [4.306, 8.141, 6.52], [8.296, 1.01, 6.357], [6.098, 7.017, 11.786], [9.511, 4.566, 11.831], [8.242, 5.737, 7.681], [5.286, 4.387, 8.619], [1.579, 5.766, 11.203], [10.488, 8.053, 6.634], [6.395, 3.799, 7.61], [4.045, 3.421, 12.093], [2.153, 3.563, 5.9], [5.539, 3.757, 10.074], [1.102, 9.748, 9.781], [3.72, 4.747, 12.966], [8.825, 5.439, 6.194], [1.266, 8.197, 9.302], [3.838, 4.085, 7.957], [4.655, 1.327, 10.298], [4.162, 2.234, 14.607], [0.274, 1.742, 6.19], [9.308, 3.312, 12.794], [3.935, 7.711, 20.404], [6.728, 1.001, 6.687], [0.624, 3.317, 6.435], [4.588, 4.988, 17.621], [7.878, 6.966, 9.878], [9.542, 0.333, 11.152], [6.477, 1.127, 8.315], [5.65, 0.311, 9.457], [4.945, 5.487, 13.746], [8.256, 5.567, 12.049], [6.316, 2.127, 12.196], [6.797, 8.0, 7.704], [0.589, 3.515, 9.587], [1.538, 8.068, 6.116], [9.853, 0.628, 8.385], [2.889, 5.972, 6.445], [6.051, 10.086, 6.263], [3.17, 3.264, 15.293], [0.828, 1.96, 10.036], [4.785, 4.361, 5.54], [3.509, 8.338, 13.406], [1.737, 4.534, 10.157], [5.169, 2.626, 11.182], [0.024, 0.508, 9.872], [9.567, 6.902, 5.896], [9.712, 4.074, 10.278], [1.842, 6.097, 18.406], [7.673, 6.999, 11.476], [9.976, 4.324, 5.865], [4.895, 9.647, 8.585], [7.15, 6.618, 8.498], [6.222, 2.207, 5.703], [5.735, 6.136, 17.579], [1.257, 7.223, 10.595], [7.487, 4.775, 5.431], [0.604, 3.731, 7.989], [3.409, 4.463, 6.423], [5.507, 8.925, 7.266], [6.265, 3.812, 5.99], [8.517, 7.27, 15.646], [1.429, 4.569, 18.769], [0.049, 7.833, 8.286], [8.276, 0.827, 13.74], [2.859, 7.511, 6.885], [0.369, 5.408, 12.232], [9.984, 9.557, 6.285], [10.377, 0.533, 16.54], [9.77, 0.587, 6.778], [8.878, 3.607, 22.555], [1.885, 8.858, 22.562], [7.128, 10.271, 23.04], [3.628, 1.212, 24.569], [1.214, 7.175, 19.479], [5.055, 6.108, 20.079], [1.49, 3.287, 20.32], [5.38, 2.359, 24.143], [1.797, 1.944, 18.646], [8.913, 4.974, 18.783], [3.633, 8.903, 24.52], [6.132, 1.003, 17.483], [1.792, 2.564, 15.861], [1.881, 6.136, 22.752], [7.131, 6.462, 24.564], [5.415, 9.301, 18.41], [7.13, 5.021, 23.038], [1.88, 3.608, 22.557], [7.475, 2.294, 20.495], [5.383, 3.605, 22.556], [3.629, 10.271, 23.043], [6.866, 4.83, 20.858], [8.88, 8.856, 22.558], [8.872, 9.845, 16.977], [0.131, 6.462, 24.566], [5.378, 0.884, 22.754], [7.13, 1.213, 24.564], [2.174, 10.036, 15.333], [5.498, 3.036, 20.556], [9.259, 2.887, 15.398], [8.879, 2.359, 24.14], [3.631, 3.654, 24.514], [4.433, 8.115, 15.71], [1.882, 7.607, 24.144], [1.88, 0.886, 22.754], [0.129, 1.214, 24.567], [3.632, 6.46, 24.565], [10.138, 2.278, 20.181], [5.167, 4.085, 18.84], [3.857, 4.878, 20.994], [0.13, 10.273, 23.042], [3.63, 5.021, 23.038], [8.773, 3.832, 20.424], [3.914, 4.204, 16.434], [3.439, 0.919, 19.242], [7.748, 10.168, 12.138], [5.424, 1.296, 19.432], [9.33, 9.348, 18.871], [6.433, 2.397, 16.259], [5.381, 7.608, 24.14], [1.88, 2.359, 24.142], [0.129, 8.904, 24.518], [5.97, 8.063, 16.88], [3.6, 10.135, 20.859], [7.248, 10.122, 20.899], [8.88, 0.883, 22.752], [1.9, 8.872, 20.366], [5.378, 8.856, 22.555], [8.895, 0.531, 20.083], [6.849, 9.955, 16.33], [5.381, 6.133, 22.75], [0.084, 4.732, 20.985], [7.127, 8.904, 24.514], [6.608, 7.471, 20.176], [7.13, 3.655, 24.516], [3.504, 5.986, 18.432], [0.127, 3.655, 24.513], [0.13, 5.023, 23.039], [8.881, 7.608, 24.143], [8.881, 6.135, 22.752], [0.253, 10.04, 20.889], [5.514, 9.157, 20.393], [1.809, 0.745, 16.904], [4.433, 10.472, 14.467], [5.38, 7.518, 13.532], [2.935, 5.854, 12.077], [10.317, 1.58, 13.964], [6.098, 9.454, 13.33], [2.014, 7.784, 14.948], [1.378, 6.394, 16.897], [9.202, 5.857, 15.48], [2.156, 9.841, 18.627], [10.187, 4.278, 16.788], [2.637, 4.331, 14.161], [3.41, 2.434, 20.578], [3.955, 0.909, 17.207], [8.872, 7.188, 19.617], [8.104, 7.686, 17.266], [6.683, 10.18, 10.5], [8.056, 0.894, 18.245], [9.505, 8.556, 15.401], [8.405, 8.283, 12.131], [7.2, 3.085, 14.177]]}, "structure_after_r2SCAN": {"cell_angstrom": [10.5, 10.5, 30.0], "elements": "O O O O O O Si O Si Si Si O O O O O Si Si Si O O O O O O Si Si Si O O O Si O O O O Si O O O O Si O O O O Si Si O O Si Si O O Si O O O O O Si Si Si Si O O O Si O O O Si O O Hf O O Hf Hf Hf O O O Hf O O O O Hf O O O Hf O O Hf O O O O Hf O Hf O O Hf O O O O O O Hf Hf Hf O Hf Hf O O O Hf Hf O Hf O O O Hf O Hf O O O O O O O O Hf Hf O O Hf Sn La Sn O La O La O O O La O O O La O O O O O La", "tags": "010001100100101110101101100111011110100001101111011100001100000110101010222211121121122122122121222111221222211122111111122211121211212121222211111111111111111111111", "positions_angstrom": [[2.609, 7.785, 8.469], [6.956, 6.988, 14.8], [5.663, 5.964, 8.686], [4.306, 8.141, 6.52], [8.296, 1.01, 6.357], [6.048, 6.803, 11.668], [9.462, 4.415, 11.769], [8.242, 5.737, 7.681], [5.286, 4.387, 8.619], [1.462, 5.751, 11.186], [10.488, 8.053, 6.634], [6.395, 3.799, 7.61], [3.824, 3.356, 11.904], [2.153, 3.563, 5.9], [5.526, 3.746, 10.063], [1.164, 9.745, 9.744], [3.567, 4.59, 12.899], [8.825, 5.439, 6.194], [1.272, 8.19, 9.287], [3.838, 4.085, 7.957], [4.66, 1.281, 10.298], [3.961, 1.945, 14.268], [0.274, 1.742, 6.19], [9.417, 3.143, 12.723], [3.986, 7.223, 20.193], [6.728, 1.001, 6.687], [0.624, 3.317, 6.435], [4.638, 4.554, 17.355], [7.918, 6.872, 9.876], [9.626, 0.183, 11.154], [6.477, 1.127, 8.315], [5.668, 0.295, 9.45], [4.814, 5.286, 13.654], [8.112, 5.277, 12.006], [6.213, 2.252, 12.223], [6.797, 8.0, 7.704], [0.571, 3.468, 9.569], [1.538, 8.068, 6.116], [9.853, 0.628, 8.385], [2.889, 5.972, 6.445], [6.051, 10.086, 6.263], [3.048, 2.932, 15.082], [0.835, 1.925, 10.042], [4.785, 4.361, 5.54], [3.509, 8.207, 13.16], [1.674, 4.518, 10.168], [5.093, 2.626, 11.148], [0.056, 0.467, 9.849], [9.567, 6.902, 5.896], [9.659, 3.971, 10.215], [1.911, 5.656, 18.144], [7.636, 6.752, 11.45], [9.976, 4.324, 5.865], [4.895, 9.647, 8.585], [7.15, 6.618, 8.498], [6.222, 2.207, 5.703], [5.778, 5.676, 17.199], [1.234, 7.222, 10.588], [7.487, 4.775, 5.431], [0.604, 3.731, 7.989], [3.409, 4.463, 6.423], [5.507, 8.925, 7.266], [6.265, 3.812, 5.99], [8.484, 6.804, 15.391], [1.531, 4.117, 18.517], [0.049, 7.833, 8.286], [8.266, 0.552, 13.591], [2.859, 7.511, 6.885], [0.203, 5.418, 12.158], [9.984, 9.557, 6.285], [10.398, 0.041, 16.302], [9.77, 0.587, 6.778], [8.949, 3.074, 22.296], [1.956, 8.325, 22.303], [7.199, 9.738, 22.781], [3.699, 0.679, 24.31], [1.279, 6.708, 19.238], [5.099, 5.631, 19.85], [1.57, 2.796, 20.031], [5.451, 1.826, 23.884], [1.858, 1.462, 18.396], [8.996, 4.545, 18.567], [3.705, 8.37, 24.261], [6.211, 0.601, 17.203], [1.71, 2.196, 15.68], [1.952, 5.603, 22.493], [7.202, 5.929, 24.305], [5.37, 8.867, 18.175], [7.201, 4.488, 22.78], [1.952, 3.075, 22.299], [7.538, 1.809, 20.24], [5.454, 3.072, 22.297], [3.7, 9.738, 22.785], [6.943, 4.342, 20.622], [8.951, 8.322, 22.299], [8.904, 9.358, 16.724], [0.203, 5.929, 24.308], [5.45, 0.351, 22.496], [7.202, 0.68, 24.306], [2.154, 9.708, 15.04], [5.546, 2.566, 20.28], [9.301, 2.455, 15.282], [8.95, 1.826, 23.881], [3.702, 3.12, 24.255], [4.477, 7.735, 15.423], [1.953, 7.074, 23.885], [1.952, 0.352, 22.495], [0.201, 0.68, 24.308], [3.703, 5.927, 24.306], [10.193, 1.796, 19.883], [5.239, 3.681, 18.591], [3.929, 4.359, 20.743], [0.201, 9.739, 22.784], [3.702, 4.488, 22.779], [8.845, 3.346, 20.165], [3.87, 3.738, 16.253], [3.525, 0.421, 18.942], [7.784, 9.855, 12.07], [5.493, 0.861, 19.138], [9.359, 8.875, 18.621], [6.393, 2.016, 15.994], [5.452, 7.075, 23.881], [1.951, 1.825, 23.883], [0.2, 8.371, 24.259], [5.977, 7.646, 16.649], [3.673, 9.66, 20.601], [7.304, 9.623, 20.645], [8.951, 0.35, 22.493], [1.97, 8.401, 20.099], [5.45, 8.323, 22.296], [8.936, 0.073, 19.814], [6.888, 9.518, 16.113], [5.452, 5.6, 22.491], [0.161, 4.221, 20.737], [7.199, 8.371, 24.256], [6.647, 6.991, 19.864], [7.201, 3.122, 24.257], [3.576, 5.574, 18.186], [0.198, 3.122, 24.254], [0.201, 4.49, 22.781], [8.952, 7.075, 23.884], [8.952, 5.602, 22.494], [0.311, 9.533, 20.641], [5.566, 8.671, 20.134], [1.812, 0.33, 16.652], [4.423, 10.25, 14.239], [5.32, 7.292, 13.402], [2.742, 5.8, 12.18], [10.331, 1.228, 13.702], [6.12, 9.203, 13.166], [2.018, 7.438, 14.613], [1.412, 5.974, 16.652], [8.997, 5.314, 15.222], [2.213, 9.37, 18.368], [10.253, 3.893, 16.544], [2.496, 4.109, 14.08], [3.484, 1.937, 20.293], [3.996, 0.474, 16.907], [8.935, 6.734, 19.41], [8.094, 7.227, 17.013], [6.716, 10.146, 10.472], [8.115, 0.445, 17.983], [9.556, 8.025, 15.178], [8.429, 7.973, 12.157], [7.322, 3.025, 14.08]]}, "run_times": ["melt and quench of 2 cells with the learned potential PET-MAD, 64 runs (165 atoms): 2,073 to 5,273 s each on 4 vCPUs (AMD EPYC, Intel Xeon).", "r²SCAN relaxation, 128 runs (165 atoms): 131 to 2,076 s each on 16 vCPUs (AMD EPYC, Intel Xeon).", "HSE06 single point, 4 runs (165 atoms): 405 to 463 s each on 16 vCPUs (AMD EPYC)."]}